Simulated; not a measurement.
{"formula": "NaGa4", "space_group": "I4/mmm", "property": "Bader charges", "method": {"name": "r²SCAN, with Bader's analysis of the density", "program": "our DFT code", "known_error": "In our tests on over 100 crystals, our DFT code's and VASP's mean charges of an element differed by 0.01 e in the median, and by about 0.3 e at most, in perchlorates, where our DFT code's match a calculation with all the electrons."}, "notes": ["Sites are numbered by element in the order of the structure's list, and are given only where an element's atoms differ by 0.05 e or more.", "A Bader charge is not an oxidation state: in a salt it's usually smaller, and in an alloy it also counts how the atoms share the space.", "Our own script averages the atoms' charges, and gives any maximum of the density on a bond between two like atoms of a non-metal or metalloid to those atoms.", "Electrons between the atoms, as in an electride, count as an atom's unless the density has a maximum there."], "values": {"mean_charges_e": {"Na": 0.84, "Ga": -0.21}, "charges_of_unlike_sites_e": {"Ga1": -0.1, "Ga2": -0.32}, "mean_basin_volumes_Å3": {"Na": 9.7, "Ga": 22.1}}, "structure": {"cell": {"a": 4.193, "c": 11.146}, "sites": [["Na", "2a", 0, 0, 0], ["Ga", "4d", 0, 0.5, 0.25], ["Ga", "4e", 0, 0, 0.3892]], "relaxed_in": "r²SCAN", "starting_structure": "a measured one from the Crystallography Open Database"}, "ground_state": {"method": "r²SCAN", "program": "our DFT code", "energy_above_hull_meV_per_atom": 0, "magnetic_order": "none"}, "run_times": {"this_property": ["Our DFT code, r²SCAN single point with Bader charges (5 atoms, 864 k-points): 10 s on 4 vCPUs (AMD EPYC)."]}}